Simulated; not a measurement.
{"formula": "FeRhAu", "space_group": "Cmcm", "property": "optical response and colour of a metal", "method": {"name": "r²SCAN", "program": "dft", "known_error": "In our tests on 21 metals, its reflectance near 633 nm missed the measured one by 4 percentage points in the median, but by 19 to 28 in copper, TiN and AuAl₂, and in an earlier test by 38 in VN."}, "notes": ["The spectrum is that of independent particles, without local fields or spin–orbit coupling. The free electrons' damping isn't calculated, but taken as 0.1 eV. The transitions between bands are smeared by 0.1 eV, and their lifetimes, which would smooth peaks and dips, are left out.", "A reflectance is a flat surface's at normal incidence, and the colour is that of its mirror reflection in daylight. They and ε are means over polarisations. The film is free-standing and has that mean ε, and the sunlight is AM1.5G. The sphere is far smaller than the wavelength, and a value for a range is a mean over photon energy.", "r²SCAN puts the filled d bands of Au too high, so any transitions from them begin too low, in a true metal by some tenths of an eV. These are the figures of the magnetic order that is given, and can change much with that order. The plasma energy and colour can be far off if the moments are false.", "The lowest plasmon is taken as the first energy at which ε₁ rises through zero with an ε₂ under 2, or under 5 if that zero is sharp.", "The remaining notes are on the crystal's structure and ground state.", "r²SCAN puts the magnetic metals Cr, Fe and Co too low in energy beside many of their compounds, so one that has been made can seem unstable, most of all where that element is among its competing phases.", "The magnetic orders were compared without spin–orbit coupling, which is strong on Rh, and can change which is lowest.", "r²SCAN can give a metal moments that are too large, or that the real one lacks, and can choose the wrong order."], "structure": {"cell": {"a": 3.99, "b": 11.004, "c": 4.034}, "sites": [["Fe", "4c", 0, 0.2489, 0.25], ["Rh", "4c", 0, 0.6063, 0.25], ["Au", "4c", 0, 0.9126, 0.25]], "relaxed_in": "r²SCAN", "starting_structure": "a calculated one from the Alexandria database"}, "values": {"unscreened_plasma_energy_of_free_electrons_eV": 4.97, "least_unscreened_plasma_energy_over_polarisations_eV": 4.67, "polarisation_of_plasmon_and_onset": "along a", "lowest_plasmon_eV": null, "interband_onset_eV": null, "reflectance_percent": {"450 nm": 57, "550 nm": 60, "633 nm": 61, "650 nm": 61}, "permittivity_at_633_nm": {"ε1": -5.1, "ε2": 24}, "interband_ε2": {"0.5 eV": 82, "0.75 eV": 47, "1 eV": 42, "1.25 eV": 39, "1.5 eV": 32, "2 eV": 24, "3 eV": 18, "5 eV": 5.5}, "plasmonic_quality_−ε1/ε2_at_633_nm": 0.21, "colour_CIELAB": {"L*": 82, "a*": 1, "b*": 2, "C*": 2}, "sunlight_absorbed_by_an_opaque_piece_percent": 35, "daylight_through_a_10_nm_film_percent": 20, "width_of_hyperbolic_range_eV": 0.0, "absorption_of_a_small_sphere_in_water_um2_per_um3": {"400 to 700 nm": 13, "700 to 1350 nm": 4.1}, "mean_interband_ε2_from_800_to_2500_nm": 45}, "ground_state": {"method": "r²SCAN", "program": "dft", "energy_above_hull_meV_per_atom": 107, "magnetic_order": "ferromagnetic"}, "notes_on_the_results": {"notes": ["The free electrons' plasma energy is 4.97 eV (5.3 along a, 4.7 along b and 5.0 along c). The plasmon is given for light polarised along a, where the crystal conducts best. That polarisation's ε₁ first rises through zero at 9.12 eV, but with an ε₂ of 3.0 that is too damped to count as a plasmon. With such a loss a zero counts only if its width is under a fifth of its energy, and this one's width is more than that energy. That polarisation has no plasmon up to 24 eV.", "For light polarised along a, the ε₂ of the transitions between bands is already over 1 at 0.3 eV, the lowest energy that is looked at, so no onset is given.", "The absorption of a small sphere of it in water has no strong, clear peak between 0.5 and 5 eV, but rises to 86 μm² per μm³ by 5 eV. The sphere's plasmon needs ε₁ near −3.5 and a small ε₂."]}, "run_times": {"this_property": ["r²SCAN single point with independent-particle optics (6 atoms, 1,120 k-points, 560-point k-mesh for the optics, 106 bands, k·p interpolation between the k-points, spin-polarised): 1.7 min on 16 vCPUs (Intel Xeon)."]}}